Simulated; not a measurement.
{"formula": "KSrVF6", "space_group": "P-31c", "property": "band gap", "method": {"name": "HSE06, without phonons or spin–orbit coupling", "program": "dft", "known_error": "In our tests on 44 magnetic insulators of 3d metals, HSE06 missed the measured gap, mostly an edge of absorption, by 0.7 eV on average, and was usually too wide."}, "notes": ["Excitations within a partly filled d shell can absorb light far below this gap.", "The remaining notes are on the crystal's structure and ground state.", "r²SCAN+U can choose the wrong magnetic order, or give one to a crystal that really has none."], "caution": "The crystal's structure or ground state is in some doubt; see the notes after the results.", "values": {"band_gap_eV": 3.76, "gap_type": "direct", "valence_top_at": "Γ", "conduction_bottom_at": "Γ", "least_direct_gap_eV": 3.76, "sizes_of_the_largest_moments_within_atomic_spheres_μB": {"V": 1.55}}, "structure": {"cell": {"a": 5.999, "c": 9.949}, "sites": [["K", "2b", 0, 0, 0], ["Sr", "2c", "1/3", "2/3", 0.25], ["V", "2d", "2/3", "1/3", 0.25], ["F", "12i", 0.058, 0.3984, 0.6423]], "relaxed_in": "r²SCAN+U (U = 1 eV on V)", "starting_structure": "a calculated one from the Alexandria database"}, "ground_state": {"method": "r²SCAN+U", "program": "dft", "energy_above_hull_meV_per_atom": 70, "band_gap_eV": 1.93, "magnetic_order": "ferromagnetic", "kind_of_order_is_decided_in_this_method": false}, "notes_on_the_results": {"notes": ["Both edges belong to the majority spin.", "The remaining notes are on the crystal's structure and ground state.", "The magnetic order is undecided, since the lowest states are too close to rank with confidence."]}, "run_times": {"this_property": ["HSE06 single point (18 atoms, 24 k-points, spin-polarised): 39 s on 16 vCPUs (Intel Xeon)."]}}